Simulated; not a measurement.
{"formula": "Ba2Ni2Sb2N", "space_group": "C2/m", "property": "electric field gradients and quadrupole couplings", "method": {"name": "r²SCAN", "program": "our DFT code", "known_error": "In our tests on 74 crystals, none a known magnet or with a U, 83 quadrupole couplings lay typically 10% from the measured ones, but small ones can be far off, and in four salts with nearly degenerate d orbitals Fe's Mössbauer splittings were mostly 1.6 to 3 times too large."}, "notes": ["The gradients are for atoms at rest. Vzz is the tensor's principal value of largest size. A coupling is the size of eQVzz/h, for the isotope's tabulated quadrupole moment Q (Stone, IAEA, INDC(NDS)-0833, 2021).", "Spin–orbit coupling is left out, which can move the gradients at and beside Sb. In our tests it moved some heavy elements' by next to nothing, and Bi's in Bi₂Se₃ by over half.", "The gradient at Ni is less sure than the known error says. In our repeats of gradients over 0.3 × 10²¹ V/m² that passed our other checks, our DFT code's and VASP's sizes differed by over a quarter at 17 of 48 sites of Ni and 12 of 44 of Ir, against 4% of all others.", "The gradients are those of the magnetic state, whose order, uneven filling of the orbitals or slight distortion can give a site a gradient or an asymmetry that the structure's symmetry forbids. Where it makes a site's atoms differ, the largest is given. An NQR line leaves out the hyperfine field of that order, which would split it."], "caution": "Some of these results are doubtful; see the notes after them.", "values": {"sites": {"Ba": {"Vzz_1e21_V_per_m2": 4.6, "asymmetry": 0.85, "isotope": "137Ba", "quadrupole_coupling_size_MHz": 26.3, "highest_NQR_line_MHz": 14.6}, "Ni": {"Vzz_1e21_V_per_m2": 1.72, "asymmetry": 0.3, "isotope": "61Ni", "quadrupole_coupling_size_MHz": 6.75, "highest_NQR_line_MHz": 3.43}, "Sb": {"Vzz_1e21_V_per_m2": -11.3, "asymmetry": 0.79, "Vzz_axis": "at 61° to its shortest bond (to Ni)", "isotope": "121Sb", "quadrupole_coupling_size_MHz": 149, "highest_NQR_line_MHz": 40.8}, "N": {"Vzz_1e21_V_per_m2": -1.56, "asymmetry": 0.55, "isotope": "14N", "quadrupole_coupling_size_MHz": 0.771, "highest_NQR_line_MHz": 0.684}}}, "structure": {"cell": {"a": 12.956, "b": 4.25, "c": 7.693, "beta": 127.15}, "sites": [["Ba", "4i", 0.4473, 0, 0.1881], ["Ni", "4i", 0.1587, 0, 0.2446], ["Sb", "4i", 0.2022, 0, 0.6193], ["N", "2a", 0, 0, 0]], "relaxed_in": "r²SCAN", "starting_structure": "a calculated one from the Alexandria database"}, "ground_state": {"method": "r²SCAN", "program": "our DFT code", "energy_above_hull_meV_per_atom": 9, "magnetic_order": "ferromagnetic", "kind_of_order_is_decided_in_this_method": false}, "notes_on_the_results": {"notes": ["By Löwdin's projections, Sb's p orbital along the axis of Vzz holds 1.28 electrons, and the two across it 1.20 each on average. These counts move charge from anions to cations, so they compare only between sites with like neighbours, and to about 0.03 electron. In our tests an imbalance of under 0.2 electron followed the gradient poorly.", "At Ba, Ni and N, a coarser mesh of k-points may change the gradient by up to a quarter, or by 0.04 × 10²¹ V/m² where it is small.", "Where the asymmetry is near 1, Vzz's sign and axis say little.", "The remaining notes are on the crystal's structure and ground state.", "The magnetic order is undecided, since the lowest states are too close to rank with confidence. DFT often gives a metal weak moments that the real one lacks, so this one's may not be real."]}, "run_times": {"this_property": ["Our DFT code, r²SCAN single point with electric field gradients, 2 runs (7 atoms, spin-polarised): 64 s (1,215 k-points) and 2.9 min (2,400 k-points) on 16 vCPUs (AMD EPYC).", "Our DFT code, r²SCAN single point (7 atoms, 540 k-points, spin-polarised): 47 s on 16 vCPUs (AMD EPYC).", "Together these used 77 vCPU-minutes."]}}